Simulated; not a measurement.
{"formula": "TiTaNi", "space_group": "Fmmm", "property": "plasma frequency and Fermi velocity", "method": {"name": "r²SCAN", "program": "The DFT code and BoltzTraP2 26.3.1", "known_error": "In our tests on 28 metals, its plasma frequencies missed the measured ones by 13% in the median and were mostly too high, most of all in the magnets Fe and FeSn, at 1.7 and 2.6 times the measured."}, "notes": ["BoltzTraP2 interpolated the bands from 1000 irreducible k-points. The sums over the Fermi surface are at 300 K, without spin–orbit coupling. The plasma frequency is Drude's, unscreened. All electrons are taken to have one mean free path λ, which isn't calculated. Correlations that make electrons heavier are left out.", "These are the figures of the magnetic order that is given, and can change much with that order."], "caution": "The crystal's structure or ground state is in some doubt; see the notes after the results.", "structure": {"cell": {"a": 4.864, "b": 8.408, "c": 8.821}, "sites": [["Ti", "8i", 0, 0, 0.1571], ["Ta", "8h", 0, 0.3393, 0], ["Ni", "8f", 0.25, 0.25, 0.25]], "relaxed_in": "r²SCAN", "starting_structure": "a calculated one from the Alexandria database"}, "values": {"plasma_frequency_eV": 3.45, "rms_fermi_velocity_1e5_m_per_s": 2.62, "resistivity_times_mean_free_path_1e-16_ohm_m2": 11.8, "lowest_plasma_frequency_eV": 3.31, "highest_plasma_frequency_eV": 3.72, "resistivity_times_mean_free_path_along_best_axis_1e-16_ohm_m2": 10.6, "resistivity_times_mean_free_path_along_worst_axis_1e-16_ohm_m2": 12.8, "spin_polarisation_of_current_percent": 2}, "ground_state": {"method": "r²SCAN", "program": "dft", "energy_above_hull_meV_per_atom": 7, "magnetic_order": "ferromagnetic", "kind_of_order_is_decided_in_this_method": false}, "notes_on_the_results": {"notes": ["The plasma frequency is 3.72 eV along c, 3.31 along a and 3.31 along b, with a root mean square of 3.45.", "The resistivity times λ is 10.6 × 10⁻¹⁶ Ω m² along c, 12.3 along a and 12.8 along b, with a harmonic mean of 11.8.", "The mean plasma frequency is 2.46 eV for the majority spin and 2.42 eV for the minority spin, which add in squares. In these sums the two spins have 0.43 and 0.57 states per eV and atom, with root-mean-square velocities of 2.83 and 2.44 × 10⁵ m/s. With one relaxation time, the current's spin polarisation is 2%, in favour of the majority spin.", "The remaining notes are on the crystal's structure and ground state.", "DFT often gives a metal weak moments that the real one lacks, so this one's may not be real."]}, "run_times": {"this_property": ["r²SCAN single point with band energies, 6 runs (6 atoms, 10×10×10 k-mesh, spin-polarised): from 13 s (bands at 160 k-points) to 26 s (bands at 320 k-points) on 16 vCPUs (AMD EPYC), summing to 2.1 min.", "BoltzTraP2, band interpolation and Boltzmann transport, 3 runs (6 atoms, 12 bands): from 8 s (160 irreducible k-points) to 12 s (1,000 irreducible k-points) on 4 vCPUs (AMD EPYC), summing to 29 s.", "Together these used 36 vCPU-minutes."]}}